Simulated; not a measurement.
{"formula": "CaSb2", "space_group": "P2_1/m", "property": "surface energy and work function", "of": {"face": "(0 0 1)", "terminations": ["Ca, with Sb at 0.86 Å beneath it as cut", "Sb, with Sb at 0.31 Å beneath it as cut"]}, "method": {"name": "r²SCAN+rVV10 on a slab", "program": "dft", "known_error": "In our r²SCAN tests, work functions were 0.2 eV too low on average and up to 0.7 (37 faces of 16 crystals), and five elements' mean surface energies within 21% of measurement; compounds' are untested."}, "notes": ["The surface stress is rough: in our test on one face of a metal, it went from 0.8 to 1.9 N/m with the mesh and the thickness.", "The cut breaks 20.2 Ca–Sb (3.30 to 3.38 Å) bonds per nm², for the two new faces together.", "The slab's two sides differ, so its energy and stress are their means, and any pair of numbers is in the order of the terminations.", "The slab is bare and stoichiometric. A learned potential (PET-OMat) chose its cut and starting positions, from which r²SCAN+rVV10 relaxed it, with its middle held. A reconstruction may have been missed, and no other thickness was tried.", "The values leave out spin–orbit coupling."], "caution": "Some of these results are doubtful; see the notes after them.", "values": {"mean_surface_energy_J_per_m2": 0.56, "work_function_eV": [3.87, 4.99], "mean_tensile_surface_stress_averaged_over_directions_N_per_m": 1.5, "outer_atoms_move_out_from_slab_middle_A": [{"Ca": -0.17}, {"Sb": 0.12}]}, "structure": {"cell": {"a": 4.724, "b": 4.187, "c": 9.069, "beta": 106.37}, "sites": [["Ca", "2e", 0.0635, 0.25, 0.2148], ["Sb", "2e", 0.4825, 0.25, 0.8843], ["Sb", "2e", 0.7038, 0.25, 0.4824]], "relaxed_in": "r²SCAN+rVV10", "starting_structure": "a calculated one from the Materials Project", "slab": {"atoms": 24, "thickness_A": 17.4, "surface_cell": {"a": 6.31, "b": 6.31, "gamma": 83.1}}}, "ground_state": {"method": "r²SCAN+rVV10", "program": "dft", "energy_above_hull_meV_per_atom": 0, "magnetic_order": "none"}, "notes_on_the_results": {"notes": ["Relaxing forms new Sb–Sb bonds of 3.07 Å, and doubles the face's cell.", "It moves Sb atoms by up to 1.9 Å, so the values are of a face that has rearranged, and may no longer end as it was cut.", "Another cut of this face gives 0.61 J/m²."]}, "run_times": {"this_property": ["The learned potential PET-OMat, first guess at the structure, which DFT may not use (6 atoms): 9 s on 4 vCPUs (AMD EPYC).", "The learned potential PET-OMat, screening and relaxations of candidate slabs, 3 runs (at most 112 atoms): from 53 s (1 face) to 3.0 min (14 faces) on 16 vCPUs (AMD EPYC), summing to 4.8 min.", "r²SCAN+rVV10 relaxation in a fixed cell, 5 runs (cell with vacuum): from 23 s (12 atoms, 72 k-points, 7 steps) to 87 s (24 atoms, 36 k-points, 7 steps) on 16 vCPUs (AMD EPYC), summing to 4.8 min.", "r²SCAN+rVV10 single point, 9 runs: from 13 s (6 atoms, 1,170 k-points) to 78 s (24 atoms, 81 k-points, cell with vacuum) on 16 vCPUs (AMD EPYC), summing to 5.1 min.", "Together these used 3.9 vCPU-hours.", "These runs were for 5 cuts of its faces together."]}}